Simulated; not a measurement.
{"formula": "CsPrS2", "space_group": "R-3m", "property": "point defect", "of": {"defect": "S vacancy"}, "method": {"name": "HSE06 supercell at one k-point, with the atoms held where r²SCAN+rVV10 left them after a search in PBEsol, and corrected for its size", "program": "VASP 6.6.1, with our DFT code for the band gap and the permittivities, and pydefect 0.10.1 for the correction", "known_error": "Seven anion vacancies' levels were 0.5 eV from measured ones on average."}, "notes": ["Charges from +2 to 0 were calculated, in a supercell of 48 atoms whose images lie 12.0 Å apart. There, at one mean-value k-point, away from Γ, VASP relaxed five defect structures with PBEsol, and then, with r²SCAN+rVV10, the best at each charge that the defect held. A relaxation stops, often at its first step in the second functional, once it is predicted to gain under 4 meV more in the first or 8 meV in the second, and that gain is counted. One that runs out of steps may have up to 50 meV left. The size correction (after Kumagai and Oba) uses a static permittivity of 8.7 to 14.5 by axis.", "The remaining notes are on the crystal's structure and ground state.", "Pr is calculated as trivalent, with its 4f electrons held in the core, so their moment and levels are left out. Its PAW file is pslibrary's, regenerated with an added f projector that was set by agreement with VASP.", "The gap in r²SCAN+rVV10 is usually too narrow, but the 4f levels that are left out, above all Pr's and Tb's, can really lie inside a wide gap, and make the real one narrower still."], "caution": "Some of these results are doubtful; see the notes after them.", "values": {"host_band_gap_eV": 3.01, "stable_charges": [2, 1, 0], "further_charges_may_be_stable": true, "transition_levels": [{"charges": "+2/+1", "above_valence_band_eV": 2.2, "below_conduction_band_eV": 0.81}, {"charges": "+1/0", "above_valence_band_eV": null, "below_conduction_band_eV": null}]}, "structure": {"cell": {"a": 4.242, "c": 24.194}, "sites": [["Cs", "3a", 0, 0, 0], ["Pr", "3b", 0, 0, 0.5], ["S", "6c", 0, 0, 0.23]], "relaxed_in": "r²SCAN+rVV10", "starting_structure": "a calculated one from the Materials Project"}, "ground_state": {"method": "r²SCAN+rVV10", "program": "our DFT code", "energy_above_hull_meV_per_atom": 0, "magnetic_order_without_4f_moments": "none"}, "notes_on_the_results": {"notes": ["VASP then ran HSE06 on three of the defect's structures and on the perfect cell, with the atoms held. Those are the states that were stable in r²SCAN or might become so, and the hybrid hasn't tested any other charge. The valence-band top is the perfect cell's highest level, moved by r²SCAN's step from its k-point to the true top, and the gap of 3.0 eV is HSE06's by our DFT code. The 4f electrons of Pr are held in the core, so any band edge, level or trapping that they would bring is left out.", "As the Fermi level rises through the gap, the defect's charge goes from +2 to +1, then 0. (+2/+1) lies 2.20 eV above the valence-band top and 0.81 eV below the conduction-band bottom. (+1/0) isn't settled: at a charge of 0, a further electron may well be held like the one before it, but this method can't show by how much. It isn't known whether the defect can turn negative.", "Counting from the valence-band top, the study from r²SCAN+rVV10's energies, in the same gap, has (+2/+1) at 1.98 eV; (+1/0) not settled.", "At a charge of +2, its 3 nearest Pr (at first 2.89 Å away) move about 0.3 Å outwards, and its 3 nearest Cs (at first 3.50 Å away) move about 0.1 Å outwards. At a charge of +1, with one unpaired electron and 67% of the atoms' spin on three Pr, its 3 nearest Pr (at first 2.89 Å away) move about 0.1 Å outwards, and its 3 nearest Cs (at first 3.50 Å away) move by under 0.05 Å on average.", "These further numbers aren't settled. By HSE06's own states, at +2, +1 and 0, (+1/0) lies 0.09 eV inside the conduction band.", "HSE06 often makes so wide a gap too narrow, by a few tenths of an eV or, in the widest, by over 2 eV, so levels may lie further from one edge or both than is given, and one just inside the true gap may be missed.", "Another form of this crystal is 3 meV per atom lower, so this one may be unstable to a distortion that this supercell can't hold."]}, "run_times": {"this_property": ["Our DFT code, r²SCAN single point, 2 runs (4 atoms): 6 s (81 k-points) and 9 s (392 k-points) on 4 vCPUs (Intel Xeon).", "Our DFT code, r²SCAN single point with band energies, 3 runs (4 atoms): from 6 s (81 k-points, bands at 50 k-points) to 6 s (196 k-points, bands at 4 k-points) on 4 vCPUs (Intel Xeon), summing to 18 s.", "Our DFT code, HSE06 single point with band energies (4 atoms, 81 k-points, bands at 1 k-point): 16 s on 16 vCPUs (Intel Xeon).", "Our DFT code, r²SCAN DFPT Γ-point phonons, permittivity and Born charges with their ground state (4 atoms, 196 k-points, 256-point k-mesh for the field's response in a reduced basis, 672-point k-mesh for the sum of the electric susceptibility): 1.8 min on 16 vCPUs (Intel Xeon).", "pydefect, finite-size charge corrections, 7 runs: 2 to 3 s each on 4 vCPUs, summing to 16 s.", "Its runs, timed or not, include those on the perfect crystal, and the semilocal search for the defect's structures."]}}